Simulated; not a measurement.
{"formula": "K2AgPu3O12", "space_group": "R-3m", "property": "Bader charges", "method": {"name": "r²SCAN+U (U = 1 eV on Pu), with Bader's analysis of the density", "program": "our DFT code", "known_error": "In our tests on over 100 crystals, our DFT code's and VASP's mean charges of an element differed by 0.01 e in the median, and by about 0.3 e at most, in perchlorates, where our DFT code's match a calculation with all the electrons."}, "notes": ["Sites are numbered by element in the order of the structure's list, and are given only where an element's atoms differ by 0.05 e or more.", "A Bader charge is not an oxidation state: in a salt it's usually smaller, and in an alloy it also counts how the atoms share the space.", "Our own script averages the atoms' charges, and gives any maximum of the density on a bond between two like atoms of a non-metal or metalloid to those atoms.", "The values leave out spin–orbit coupling.", "The remaining notes are on the crystal's structure and ground state.", "With spin–orbit coupling a gap in r²SCAN+U is usually too narrow, so it needn't be nearer the real one than the gap without.", "r²SCAN+U can choose the wrong magnetic order, or give one to a crystal that really has none."], "caution": "The crystal's structure or ground state is in some doubt; see the notes after the results.", "values": {"mean_charges_e": {"K": 0.91, "Ag": 0.77, "Pu": 2.8, "O": -0.91}, "charges_of_unlike_sites_e": {"O1": -1.01, "O2": -0.82}, "mean_basin_volumes_Å3": {"K": 21.0, "Ag": 18.8, "Pu": 13.1, "O": 15.4}}, "structure": {"cell": {"a": 7.892, "c": 15.991}, "sites": [["K", "6c", 0, 0, 0.3963], ["Ag", "3a", 0, 0, 0], ["Pu", "9d", 0.5, 0, 0.5], ["O", "18h", 0.1297, 0.8703, 0.1406], ["O", "18h", 0.1983, 0.8017, 0.9416]], "relaxed_in": "r²SCAN+U (U = 1 eV on Pu)", "starting_structure": "a calculated one from the Alexandria database"}, "ground_state": {"method": "r²SCAN+U", "program": "our DFT code", "energy_above_hull_meV_per_atom": 131, "magnetic_order": "ferrimagnetic", "kind_of_order_is_decided_in_this_method": false}, "notes_on_the_results": {"notes": ["The remaining notes are on the crystal's structure and ground state.", "The crystal's relaxation moved far from the starting structure.", "The ground state's moments on plutonium are the spins alone, without the orbital moments that spin–orbit coupling brings. The real moments on plutonium, and their order, may be quite different, or they may vanish.", "The magnetic order is undecided, since the lowest states are too close to rank with confidence."]}, "run_times": {"this_property": ["Our DFT code, r²SCAN+U single point with Bader charges (18 atoms, 196 k-points, spin-polarised): 1.8 min on 16 vCPUs (Intel Xeon)."]}}